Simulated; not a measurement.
{"formula": "BiPS4", "space_group": "Ibca", "property": "an insulator's quasiparticle gap, as photoemission measures it", "method": {"name": "G₀W₀, starting from the crystal as relaxed in r²SCAN+rVV10", "program": "dft", "settings": {"start": "PBE"}, "as_run": ["G₀W₀ from PBE, by the DFT code, on the structure that r²SCAN+rVV10 relaxed in the DFT code, with the screening's full dependence on frequency and without spin–orbit coupling or phonons."], "by_quantity": ["band gap, least direct gap: G₀W₀ from PBE"], "in_general": "One step of many-body perturbation theory corrects a starting functional's band edges for screened exchange and correlation. Excitons, phonons and spin–orbit coupling, which usually lower absorption edges, are left out. Started from r²SCAN it averaged 0.1 eV above 24 simple solids' measured gaps, and started from HSE06 0.3, scattering by 0.2. From r²SCAN, shallow filled d levels left gaps too narrow, by 1.4 eV in CuCl and 0.5 in ZnO, probably partly because our basis is incomplete. The DFT code calculates the quasiparticle levels. Our own scripts extrapolate them in plane waves and k-points, interpolate the corrections onto the crystal's denser bands, and for heavy atoms may estimate spin–orbit coupling from its effect in r²SCAN.", "caveats": ["One step of GW depends on its start. From PBE it usually leaves gaps too narrow, most with shallow filled d levels, or where it more than doubles PBE's gap."]}, "notes": ["G₀W₀ from PBE, by the DFT code, on the structure that r²SCAN+rVV10 relaxed in the DFT code, with the screening's full dependence on frequency and without spin–orbit coupling or phonons."], "values": {"band_gap_by_G₀W₀_from_PBE_in_eV": 2.34, "least_direct_gap_by_G₀W₀_from_PBE_in_eV": 2.34, "excess_of_the_least_direct_gap_over_the_band_gap_by_G₀W₀_from_PBE_in_eV": 0}, "structure": {"cell": {"a": 11.058, "b": 10.6, "c": 19.535}, "sites": [["Bi", "8e", 0, 0.25, 0.1059], ["Bi", "8e", 0, 0.25, 0.3624], ["P", "8c", 0.0366, 0, 0.25], ["P", "8d", 0.25, 0.2814, 0], ["S", "16f", 0.0707, 0.0046, 0.6646], ["S", "16f", 0.0958, 0.1108, 0.4964], ["S", "16f", 0.1409, 0.1584, 0.2578], ["S", "16f", 0.2404, 0.1738, 0.0864]], "relaxed_in": "r²SCAN+rVV10", "starting_structure": "a measured one from the Crystallography Open Database"}, "notes_on_the_results": {"notes": ["Band gap by G₀W₀: 2.34 eV, direct, at the zone-boundary point k = (0, 0, 1). Here k is in the reciprocal axes of the conventional cell.", "In PBE, G₀W₀'s two edge states lie 1.52 eV apart. With bare exact exchange in place of PBE's exchange and correlation they would lie 7.6 eV apart, so screening takes back 5.3 eV. The quasiparticles' weights Z are 0.73 at the top and 0.78 at the bottom.", "Convergence: 8 k-points, with the screening and the empty bands cut off at 100 eV, give an unconverged 2.21 eV. Extrapolating the mesh, from 4 and 8 points, changes that by 0.00 eV. Extrapolating the basis, by runs with harder PAW files and cutoffs of up to 220 eV on a coarser mesh, and by a remainder that is fitted to higher cutoffs in small cells, changes it by +0.13 eV. The numerical error is about ±0.06 eV, mostly from the basis.", "Spin–orbit coupling narrows r²SCAN's gap by 0.39 eV."], "on_the_method": {"caveats": ["The numerical error is about ±0.06 eV, mostly from the basis."], "uncertainty_of_the_calculation": {"band gap": "0.06 eV"}}}, "run_times": {"this_calculation": ["G₀W₀@PBE quasiparticle energies with their ground state, 4 runs (48 atoms): from 13 min (1 k-point, 5,718 bands, 165 eV screening cutoff) to 88 min (1 k-point, 8,691 bands, 220 eV screening cutoff) on 60 vCPUs (AMD EPYC), summing to 2.3 h.", "G₀W₀@PBE quasiparticle energies with their ground state, 2 runs (48 atoms, 1 k-point): 2.9 min (2,776 bands, 100 eV screening cutoff) and 15 min (3,005 bands, 105 eV screening cutoff) on 16 vCPUs (AMD EPYC).", "G₀W₀@PBE quasiparticle energies with their ground state, out of memory (48 atoms, 1 k-point, 260 eV screening cutoff): 3 s on 60 vCPUs (AMD EPYC).", "r²SCAN single point (48 atoms, 12 k-points): 49 s on 4 vCPUs (AMD EPYC).", "r²SCAN single point (48 atoms, 32 k-points): 18 s on 16 vCPUs (AMD EPYC).", "r²SCAN single point with band energies, 4 runs (48 atoms, 12 k-points): from 8 s (bands at 2 k-points) to 41 s (bands at 37 k-points) on 16 vCPUs (AMD EPYC), summing to 81 s.", "r²SCAN+SOC single point with band energies (48 atoms, 12 k-points, with a search for the band edges over many further k-points): 1.9 min on 16 vCPUs (Intel Xeon).", "Together these used 144 vCPU-hours."]}}